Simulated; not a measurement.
{"formula": "SiSe2", "space_group": "I4/mcm", "property": "large polarons", "method": {"name": "r²SCAN+rVV10, by Fröhlich's model and Feynman's solution of it, from the band masses, the Born charges and the vibrations at Γ, with the response to a field in r²SCAN", "program": "dft", "known_error": "In our tests on six simple semiconductors and halides, the electrons' coupling lay within 20% of the value that follows from measurements in five (listed by Devreese, arXiv:cond-mat/0004497) and was half of it in CuCl (whose measured phonon we took from memory), and holes, edges of d or f bands and compounds of Pb, Bi or Po weren't tested."}, "notes": ["Spin–orbit coupling is left out. Where an edge is made of the levels of Se, other than s levels, it can change that carrier's mass severalfold, and the other values change with the mass.", "Masses are in electron masses, at the polar phonons' energy from each band edge, and α is the Fröhlich coupling. The model leaves out short-range forces, which can trap a carrier whatever its α.", "Here k is in the reciprocal vectors of the cell that is given.", "The remaining notes are on the crystal's structure and ground state.", "The gap in r²SCAN+rVV10 is typically 20 to 30% too narrow, by our tests."], "caution": "Some of these results are doubtful; see the notes after them.", "values": {"electron_frohlich_coupling": 0.524, "electron_polaron_binding_meV": 26, "electron_polaron_mass_m_e": 0.63, "hole_frohlich_coupling": 0.833, "hole_polaron_binding_meV": 42, "hole_polaron_mass_m_e": 1.7, "mean_longitudinal_polar_phonon_meV": 50}, "structure": {"cell": {"a": 7.822, "c": 5.91}, "sites": [["Si", "4b", 0, 0.5, 0.25], ["Se", "8h", 0.1573, 0.6573, 0]], "relaxed_in": "r²SCAN+rVV10", "starting_structure": "a calculated one from the Materials Project"}, "ground_state": {"method": "r²SCAN+rVV10", "program": "dft", "energy_above_hull_meV_per_atom": 30, "magnetic_order": "none"}, "notes_on_the_results": {"notes": ["ε∞ is 4.55 and ε₀ is 5.77, and 1/ε∞ − 1/ε₀, as a mean over directions, is 0.0406. The longitudinal polar modes that screen most lie between 49 and 58 meV.", "Electrons, at the zone-boundary point k = (1, 0, 0): the conductivity mass is 0.57, and α uses ⟨√m⟩² = 0.58. Summed over the polar modes, α is 0.52, and with a mean phonon of 50 meV the length √(ħ/2mω) is 11.5 Å. The polaron is bound by 26.3 meV, and its mass is 0.63.", "Holes, at the zone-boundary point k = (1, 0, 0): the conductivity mass is 1.5, and α uses ⟨√m⟩² = 1.5. Summed over the polar modes, α is 0.83, and with a mean phonon of 50 meV the length √(ħ/2mω) is 7.2 Å. The polaron is bound by 41.7 meV, and its mass is 1.7.", "The lowest vibration at Γ, at 18 cm⁻¹, is too near zero to tell whether the crystal would distort.", "The remaining notes are on the crystal's structure and ground state.", "The crystal lies 30 meV per atom above another structure of this formula, one built by analogy with a form of SiS₂, in space group P2_1/c, whose strongest bonds, judged by their lengths, form layers."]}, "run_times": {"this_property": ["r²SCAN+rVV10 finite-difference Γ-point phonons with their ground state (6 atoms, 96 k-points): 20 s on 16 vCPUs (AMD EPYC).", "r²SCAN DFPT permittivity and Born charges with their ground state (6 atoms, 96 k-points, further k-points of its own for the field's response): 28 s on 4 vCPUs (AMD EPYC).", "r²SCAN+rVV10 single point with band energies (6 atoms, 45 k-points, bands at 49 k-points): 10 s on 4 vCPUs (AMD EPYC).", "Together these used 7.9 vCPU-minutes."]}}